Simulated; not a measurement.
{"formula": "CaLaCo", "space_group": "Cmcm", "property": "electric field gradients and quadrupole couplings", "method": {"name": "r²SCAN", "program": "dft", "known_error": "In our tests on 74 crystals, none a known magnet or with a U, 83 quadrupole couplings lay typically 10% from the measured ones, but small ones can be far off, and in four salts with nearly degenerate d orbitals Fe's Mössbauer splittings were mostly 1.6 to 3 times too large."}, "notes": ["The gradients are for atoms at rest. Vzz is the tensor's principal value of largest size. A coupling is the size of eQVzz/h, for the isotope's tabulated quadrupole moment Q (Stone, IAEA, INDC(NDS)-0833, 2021).", "The gradients are those of the magnetic state, whose order, uneven filling of the orbitals or slight distortion can give a site a gradient or an asymmetry that the structure's symmetry forbids. Where it makes a site's atoms differ, the largest is given. An NQR line leaves out the hyperfine field of that order, which would split it.", "The remaining notes are on the crystal's structure and ground state.", "r²SCAN puts the magnetic metals Cr, Fe and Co too low in energy beside many of their compounds, so one that has been made can seem unstable, most of all where that element is among its competing phases.", "r²SCAN can give a metal moments that are too large, or that the real one lacks, and can choose the wrong order."], "caution": "Some of these results are doubtful; see the notes after them.", "values": {"sites": {"Ca": {"Vzz_1e21_V_per_m2": -0.41, "asymmetry": 0.09, "isotope": "43Ca", "quadrupole_coupling_size_MHz": 0.402, "highest_NQR_line_MHz": 0.086}, "La": {"Vzz_1e21_V_per_m2": -3.06, "asymmetry": 0.12, "isotope": "139La", "quadrupole_coupling_size_MHz": 15.3, "highest_NQR_line_MHz": 3.26}, "Co": {"Vzz_1e21_V_per_m2": -1.89, "asymmetry": 0.34, "Vzz_axis": "along b", "isotope": "59Co", "quadrupole_coupling_size_MHz": 19.2, "highest_NQR_line_MHz": 4.06}}}, "structure": {"cell": {"a": 4.071, "b": 23.043, "c": 4.008}, "sites": [["Ca", "4c", 0, 0.1926, 0.25], ["La", "4c", 0, 0.4283, 0.25], ["Co", "4c", 0, 0.0226, 0.25]], "relaxed_in": "r²SCAN", "starting_structure": "a calculated one from the Alexandria database"}, "ground_state": {"method": "r²SCAN", "program": "dft", "energy_above_hull_meV_per_atom": 73, "magnetic_order": "antiferromagnetic"}, "notes_on_the_results": {"notes": ["By Löwdin's projections, Co's d orbitals hold 7.82 electrons, and dxy + dx²−y² − (dxz + dyz)/2 − dz² is −0.07, with z along the axis of Vzz. These counts move charge from anions to cations, so they compare only between sites with like neighbours, and to about 0.03 electron. A positive imbalance makes Vzz more positive, but uneven p orbitals, which aren't counted, often outweigh it.", "At Ca and La, a coarser mesh of k-points may change the gradient by up to a quarter, or by 0.04 × 10²¹ V/m² where it is small.", "The remaining notes are on the crystal's structure and ground state.", "Another structure of this formula, one built by analogy with a form of NaLaCo, in space group P-3m1, lies 51 meV per atom below the crystal.", "In its magnetic order, a distortion strains the crystal by up to 0.4%, which is averaged out in the structure that is given."]}, "run_times": {"this_property": ["r²SCAN single point with electric field gradients, 2 runs (12 atoms, spin-polarised): 74 s (240 k-points) and 1.7 min (504 k-points) on 16 vCPUs (AMD EPYC).", "r²SCAN single point (12 atoms, 264 k-points, spin-polarised): 75 s on 16 vCPUs (AMD EPYC).", "Together these used 66 vCPU-minutes."]}}